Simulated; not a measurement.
{"formula": "Cs2Ba2PuO6", "space_group": "C2/m", "property": "relaxed structure and formation energy", "method": {"name": "r²SCAN", "program": "dft", "known_error": "On compounds of Pa to Cm in our tests, with or without rVV10, it missed over 50 measured formation enthalpies by 0.07 to 0.08 eV per atom and 147 volumes by 2.2% on average."}, "notes": ["A learned potential took the relaxation's first steps, and DFT finished it. No distortion of lower symmetry was looked for, except any that an order of spins or orbitals brings, so the crystal may be unstable against one.", "The values with spin–orbit coupling rest on a further run, with no atom moved and the spins started along c. All the others leave it out. With Pa to Cm we haven't tested the coupling's effect on the formation energy against measurement, and it can differ much between functionals and between programs.", "The hull is built from a list of measured and predicted phases of these elements, in the same method. Most of those were relaxed by a learned potential and then loosely by DFT, which in a few left the potential's cell as it was.", "In our tests the cohesive energies of Th to Cm missed by up to 1 eV per atom.", "The density takes Pu's mass number as 244.", "A label such as O1 counts that element's sites, in the structure's order.", "The formation energy is relative to bcc Cs, bcc Ba, distorted δ-Pu (not its usual form, antiferromagnetic in r²SCAN, unlike the real metal) and O₂ molecules.", "Our list of phases has no other structure of this formula, so none was compared.", "A partly filled 5f shell has several states in r²SCAN, and a calculation can end in one that is up to 0.1 eV per atom above the lowest, with another gap and another ranking of the magnetic orders.", "The moments on plutonium are the spins alone, without the orbital moment, which opposes the spin and is usually as large or larger. The real moments on plutonium, and their order, may be quite different, or they may vanish.", "Plutonium has no stable isotope, so this crystal is radioactive.", "r²SCAN can choose the wrong magnetic order, or give one to a crystal that really has none."], "caution": "Some of these results are doubtful; see the notes after them.", "structure": {"cell": {"a": 6.683, "b": 11.17, "c": 7.17, "beta": 106.17}, "sites": [["Cs", "4g", 0, 0.1679, 0], ["Ba", "4h", 0, 0.3379, 0.5], ["Pu", "2c", 0, 0, 0.5], ["O", "4i", 0.2038, 0, 0.3258], ["O", "8j", 0.1802, 0.1376, 0.6597]], "relaxed_in": "r²SCAN", "before_relaxation": {"source": "a calculated one from the Alexandria database", "space_group": "C2/m", "cell": {"a": 6.728, "b": 11.303, "c": 7.252, "beta": 105.3}, "sites": [["Cs", "4g", 0, 0.1648, 0], ["Ba", "4h", 0, 0.3372, 0.5], ["Pu", "2c", 0, 0, 0.5], ["O", "4i", 0.2054, 0, 0.3266], ["O", "8j", 0.1783, 0.1365, 0.6597]]}}, "values": {"formation_energy_eV_per_atom": -2.563, "energy_above_hull_meV_per_atom": 41, "cohesive_energy_eV_per_atom": 4.9, "band_gap_eV": 0.94, "gap_is_direct": false, "least_direct_gap_eV": 0.99, "density_g_per_cm3": 5.69, "volume_Å3_per_atom": 23.36, "magnetic_order": "ferromagnetic", "kind_of_order_is_decided_in_this_method": false, "net_moment_μB_per_formula_unit": 2.0, "formation_energy_with_spin_orbit_eV_per_atom": -2.608, "band_gap_with_spin_orbit_eV": 0.85, "dimensions_of_bonding": 3, "is_polar": false, "nearest_neighbours_Å": {"Pu–O": 2.09, "Ba–O": 2.65, "Cs–O": 3.01}, "neighbours": {"Cs": "6 O (2 at 3.01, 2 at 3.03 and 2 at 3.51 Å)", "Ba": "6 O (2 at 2.65, 2 at 2.70 and 2 at 2.72 Å)", "Pu": "6 O at 2.09 Å [PuO₆ octahedron, angles 85 to 95°]", "O1": "1 Pu at 2.09 Å, 2 Ba at 2.72 Å and 2 Cs at 3.01 Å", "O2": "1 Pu at 2.09 Å, 2 Ba at 2.65 and 2.70 Å and 2 Cs at 3.03 and 3.51 Å"}, "shortest_distances_of_other_pairs_Å": {"Ba–Ba": 3.62, "Cs–Cs": 3.75, "Ba–Pu": 3.77}, "lowest_mixture_of_other_formulas": [{"formula": "Cs5PuO6", "space_group": "C2/m", "share_of_atoms": 0.364, "formation_energy_eV_per_atom": -2.05, "structure_is_from": "Alexandria"}, {"formula": "Ba3PuO6", "space_group": "P2_1/c", "share_of_atoms": 0.303, "formation_energy_eV_per_atom": -3.014, "structure_is_by_analogy": true}, {"formula": "CsBa2PuO5", "space_group": "Immm", "share_of_atoms": 0.273, "formation_energy_eV_per_atom": -2.855, "structure_is_from": "Alexandria"}, {"formula": "BaO", "space_group": "Fm-3m", "share_of_atoms": 0.061, "formation_energy_eV_per_atom": -2.759, "structure_is_from": "the Materials Project"}], "energy_above_that_mixture_meV_per_atom": 41}, "notes_on_the_results": {"notes": ["Through its 6 O, Ba shares edges with 3 Ba and 3 Pu. Through its 6 O, Pu shares edges with 6 Ba. That count leaves out Cs.", "The magnetic order is undecided, since the lowest states are too close to rank with confidence.", "A distortion to a lower symmetry shifts atoms by up to 0.01 Å, which is averaged out in the structure that is given.", "The band gap is indirect, from a point near k = (0.36, 0.87, −0.4) to Γ. Both edges of the gap belong to the majority spin. The least direct gap within one spin lies at the zone-boundary point k = (0, 1, 0). r²SCAN puts the filled 5f levels of plutonium too high and the empty ones too low, so the real gap may be much wider than r²SCAN's, as it was by 1.5 to 2 eV in our tests of three dioxides. Here k is in the reciprocal axes of the conventional cell."]}, "run_times": {"relaxation_and_ground_state": ["The learned potential PET-OMat, first guess at the structure, which DFT may not use (11 atoms): 7 s on 4 vCPUs (AMD EPYC).", "r²SCAN single point, 7 runs (11 atoms): from 7 s (84 k-points, light settings) to 30 s (96 k-points, spin-polarised, light settings) on 4 vCPUs (AMD EPYC), summing to 2.4 min.", "r²SCAN single point, 18 runs (spin-polarised): from 11 s (11 atoms, 32 k-points) to 3.5 min (22 atoms, 48 k-points, light settings) on 16 vCPUs, summing to 17 min.", "r²SCAN relaxation, 2 runs (spin-polarised): 68 s (11 atoms, 84 k-points, 8 steps) and 2.1 min (22 atoms, 48 k-points, 10 steps) on 16 vCPUs.", "r²SCAN single point with band energies, 3 runs (11 atoms, spin-polarised): from 24 s (180 k-points, bands at 30 k-points) to 76 s (180 k-points, bands at 260 k-points) on 16 vCPUs, summing to 2.1 min.", "r²SCAN+SOC single point with band energies (11 atoms, 48 k-points, bands at 17 k-points): 94 s on 16 vCPUs (AMD EPYC).", "Together these used 6.5 vCPU-hours."]}}